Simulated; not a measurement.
{"formula": "CeMg3", "space_group": "Fm-3m", "property": "magnetic moments under pressure", "method": {"name": "r²SCAN, from cells of slightly less and more volume with the shape and atoms relaxed, at 0 K", "program": "dft", "known_error": "In our tests of r²SCAN on three strongly magnetic metals, the net moment's fall with pressure was within 12% of the measured one in two of them, but three times too small in YFe₂, and in 29 crystals whose d ln m/d ln V was 1 or more, another meta-GGA found no magnetic order in half, and typically differed by a factor of two in the rest."}, "notes": ["The remaining notes are on the crystal's structure and ground state.", "r²SCAN leaves the 4f electron of trivalent Ce at the Fermi level, which can make an insulator a metal. A partly filled 4f shell has several states in r²SCAN, and a calculation can end in one that is up to 0.1 eV per atom above the lowest.", "r²SCAN can give a metal moments that are too large, or that the real one lacks, and can choose the wrong order."], "caution": "The crystal's structure or ground state is in some doubt; see the notes after the results.", "values": {"log_moment_slope_with_log_volume": 0.47, "hydrostatic_bulk_modulus_GPa": 37.1}, "structure": {"cell": {"a": 7.428}, "sites": [["Ce", "4a", 0, 0, 0], ["Mg", "4b", 0.5, 0.5, 0.5], ["Mg", "8c", 0.25, 0.25, 0.25]], "relaxed_in": "r²SCAN", "starting_structure": "a measured one from the Crystallography Open Database"}, "ground_state": {"method": "r²SCAN", "program": "dft", "energy_above_hull_meV_per_atom": 0, "magnetic_order": "antiferromagnetic", "kind_of_order_is_decided_in_this_method": false}, "notes_on_the_results": {"notes": ["With 2% less and more volume (steps of 0.02 in ln V), and the shape and atoms relaxed, in the same magnetic order, the pressure changes by +0.77 and −0.71 GPa, which is a bulk modulus of 37.1 GPa.", "The integral of the spin density's size, which is 0.39 μB per atom, changes by −0.96% when squeezed and by +0.93% when stretched, so d ln m/d ln V is 0.47.", "The remaining notes are on the crystal's structure and ground state.", "Learned potentials relaxed some other structures of this formula and put them higher, and DFT didn't calculate them, so one may still be lower.", "The magnetic order is undecided, since the states that were compared may fill their orbitals differently."]}, "run_times": {"this_property": ["r²SCAN relaxation in a fixed cell, 5 runs (8 atoms, 490 k-points, spin-polarised, 1 step): 22 to 30 s each on 16 vCPUs (AMD EPYC), summing to 2.1 min."]}}